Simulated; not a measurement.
{"material": "KTaO₃/LaAl₀.₅In₀.₅O₃ on SrTiO₃(001)", "family": "junctions of perovskite oxides", "design": {"substrate": "SrTiO3", "face": "001", "first": "KTaO3", "second": "LaAl0.5In0.5O3"}, "junction": "KTaO₃/LaAl₀.₅In₀.₅O₃ on SrTiO₃(001)", "structure": "perovskite", "substrate": "SrTiO₃", "face": "(001)", "method": {"program": "dft", "version": "0.2.0 for most permittivities and relaxations of superlattices", "settings": "PAW at 520 eV. Each layer is relaxed in r²SCAN as a strained bulk crystal. Its band edges are those of a dielectric-dependent hybrid, which is PBE0 with its share of exact exchange set once to the inverse of the layer's electronic permittivity in r²SCAN. r²SCAN adds the shifts from a finer k-mesh and from spin–orbit coupling. The potentials at the atoms of an r²SCAN superlattice line up the two layers, whose middles are held while the interfaces relax, and the barriers are the mean of its two interfaces'."}, "check_against_measurements": {"summary": "The barrier for holes was compared with five measured junctions (Schafranek et al., 2011; Treske et al., 2015; Baniecki et al., 2017; Kim et al., 2019; Hoffmann et al., 2026), which are too few for a verdict. Two of the five are photoemission values that their authors think 0.3 and 0.4 eV too small, and two more junctions were left out since laboratories disagree. Its mean error was 0.58 eV in a value, more than the measured values' mean size of 0.34 eV, and 0.43 eV in a change between two junctions, which beats predicting no change (0.73 eV) only through one of the five. Two barriers calculated as 1.1 eV were measured as 0.16 and 0.30 eV, and one calculated as −0.54 eV as 0.15 eV. HSE06, which hadn't been chosen beforehand, did better on the same five, with 0.37 eV in a value and 0.16 eV in a change. The barrier for electrons did worse than predicting no change, with a mean error of 1.2 eV on six junctions, whose values were derived from valence offsets and gaps, or from tunnelling fits that their authors call underestimates (Kim et al., 2017 and 2019; Cho et al., 2021). Alloys and the gaps are unchecked.", "properties": {"barrier for holes": {"bar": "missed, with too few cases, an error in a change of 0.43 eV, against a bar of 0.35 and 0.73 for predicting no change, and an error in a value of 0.58 eV, against a bar of 0.17", "least_change_taken_as_resolved": "0.75 eV"}}, "failed": {"barrier for electrons": "an error in a change of 0.83 eV, against a bar of 0.13 and 0.27 for predicting no change"}}, "warnings": "An alloy is one small ordered cell, the interfaces are undoped, and the atoms don't vibrate. Whether a layer could be grown, or would relax its strain, separate or take another structure, is untested. Each bulk layer keeps a centre of inversion, so a ferroelectric is calculated unpolarised. The superlattice's free planes can polarise. In five junctions with a titanate, barring their moves in the plane changed the r²SCAN line-up by up to 0.05 eV. Relaxed in the DFT code's r²SCAN, eleven alloys' lattice constants lay from 0.1% below to 0.8% above the interpolated ones, so an alloy's strains can be out by that much. Two B cations in equal amounts are in rock-salt order, whose gap may be far from a random alloy's. The layers share an AO plane at one interface and a BO₂ plane at the other, and the barriers are the mean of the two. Those planes leave no charge even where the cations' valences differ, so any electron gas is left out.", "definitions": "The barrier for electrons is the second layer's conduction edge less the first's, and that for holes is the first's valence edge less the second's. Of the four methods, the last is the result, and the only one that the check against measurements speaks of. The substrate only sets the lattice in the plane. Strain is positive under tension, against a lattice that in an alloy is interpolated linearly between calculated ones.", "barriers_from_the_first_layer_into_the_second_eV": {"r²SCAN": {"electrons": 2.435, "holes": -0.19}, "HSE06": {"electrons": 2.405, "holes": -0.142}, "dielectric-dependent hybrid": {"electrons": 2.445, "holes": -0.013}, "that hybrid with spin–orbit coupling": {"electrons": 2.595, "holes": -0.018}}, "calculated_alignment": "between straddling and staggered, as one barrier is under 0.1 eV", "layers": [{"material": "KTaO₃", "is_an_ordered_model_of_an_alloy": false, "strains_along_the_cell_vectors_in_the_plane_percent": [-2.11, -2.11], "principal_strains_in_the_plane_percent": [-2.11, -2.11], "strain_along_the_growth_percent": 0.8, "mean_bonds_A": {"Ta–O": 1.972}, "mean_B_O_B_angles_degrees": {"in the plane": 179.8, "across the plane": 180.0}, "electronic_permittivity_r2scan": 4.86, "share_of_exact_exchange": 0.206, "orbitals_of_the_edges_r2scan": {"valence": {"O 2p": 0.999}, "conduction": {"Ta 5d": 1.0}}, "gap_eV": {"r²SCAN": 2.68, "HSE06": 3.64, "dielectric-dependent hybrid": 3.999, "that hybrid with spin–orbit coupling": 3.854}, "structure_before_relaxing_A": {"symbols": ["O", "O", "O", "O", "O", "O", "O", "O", "O", "O", "O", "O", "Ta", "Ta", "Ta", "Ta", "K", "K", "K", "K"], "cell": [[5.524, 0.0, 0.0], [0.0, 5.524, 0.0], [0.0, 0.0, 8.082705]], "positions": [[1.2429, 1.5191, -0.202078], [4.0049, 1.2429, 0.202078], [1.5191, 4.2811, -0.202078], [4.2811, 4.0049, 0.202078], [0.276186, 0.0, 2.020676], [2.485814, 2.762, 2.020676], [1.2429, 1.5191, 4.24343], [4.0049, 1.2429, 3.839274], [1.5191, 4.2811, 4.24343], [4.2811, 4.0049, 3.839274], [-0.276186, 0.0, 6.062029], [3.038186, 2.762, 6.062029], [0.0, 0.0, 0.0], [2.762, 2.762, 0.0], [0.0, 0.0, 4.041352], [2.762, 2.762, 4.041352], [2.762, 0.0, 2.020676], [0.0, 2.762, 2.020676], [2.762, 0.0, 6.062029], [0.0, 2.762, 6.062029]]}, "structure_after_relaxing_A": {"symbols": ["O", "O", "O", "O", "O", "O", "O", "O", "O", "O", "O", "O", "Ta", "Ta", "Ta", "Ta", "K", "K", "K", "K"], "cell": [[5.524, 0.0, 0.0], [0.0, 5.524, 0.0], [0.0, 0.0, 8.043456]], "positions": [[1.378832, 1.383162, 8.042561], [4.140832, 1.378838, 0.000896], [1.383168, 4.145162, 8.042561], [4.145168, 4.140838, 0.000896], [0.00083, 0.000186, 2.010864], [2.76117, 2.762186, 2.010864], [1.378832, 1.383162, 4.022624], [4.140832, 1.378838, 4.020832], [1.383168, 4.145162, 4.022624], [4.145168, 4.140838, 4.020832], [5.52317, -0.000186, 6.032592], [2.76283, 2.761814, 6.032592], [0.0, 0.0, -0.0], [2.762, 2.762, -0.0], [0.0, 0.0, 4.021728], [2.762, 2.762, 4.021728], [2.761977, -3e-06, 2.010864], [2.3e-05, 2.761997, 2.010864], [2.762023, 3e-06, 6.032592], [-2.3e-05, 2.762003, 6.032592]]}}, {"material": "LaAl₀.₅In₀.₅O₃", "is_an_ordered_model_of_an_alloy": true, "strains_along_the_cell_vectors_in_the_plane_percent": [-1.37, -1.37], "principal_strains_in_the_plane_percent": [-1.37, -1.37], "strain_along_the_growth_percent": 1.73, "mean_bonds_A": {"In–O": 2.138, "Al–O": 1.914}, "mean_B_O_B_angles_degrees": {"in the plane": 153.4, "across the plane": 154.6}, "electronic_permittivity_r2scan": 4.38, "share_of_exact_exchange": 0.228, "orbitals_of_the_edges_r2scan": {"valence": {"O 2p": 0.943, "In 4d": 0.014, "La 5p": 0.026, "La 5d": 0.009}, "conduction": {"O 2s": 0.235, "O 2p": 0.133, "In 5s": 0.235, "Al 3s": 0.06, "La 5s": 0.022, "La 6s": 0.174, "La 5d": 0.028, "La 4f": 0.111}}, "gap_eV": {"r²SCAN": 4.926, "HSE06": 5.904, "dielectric-dependent hybrid": 6.431, "that hybrid with spin–orbit coupling": 6.431}, "structure_before_relaxing_A": {"symbols": ["O", "O", "O", "O", "O", "O", "O", "O", "O", "O", "O", "O", "In", "Al", "Al", "In", "La", "La", "La", "La"], "cell": [[5.524, 0.0, 0.0], [0.0, 5.524, 0.0], [0.0, 0.0, 7.987064]], "positions": [[1.2429, 1.5191, -0.199677], [4.0049, 1.2429, 0.199677], [1.5191, 4.2811, -0.199677], [4.2811, 4.0049, 0.199677], [0.2762, 0.0, 1.996766], [2.4858, 2.762, 1.996766], [1.2429, 1.5191, 4.193209], [4.0049, 1.2429, 3.793855], [1.5191, 4.2811, 4.193209], [4.2811, 4.0049, 3.793855], [-0.2762, 0.0, 5.990298], [3.0382, 2.762, 5.990298], [0.0, 0.0, 0.0], [2.762, 2.762, 0.0], [0.0, 0.0, 3.993532], [2.762, 2.762, 3.993532], [2.762, 0.0, 1.996766], [0.0, 2.762, 1.996766], [2.762, 0.0, 5.990298], [0.0, 2.762, 5.990298]]}, "structure_after_relaxing_A": {"symbols": ["O", "O", "O", "O", "O", "O", "O", "O", "O", "O", "O", "O", "In", "Al", "Al", "In", "La", "La", "La", "La"], "cell": [[5.524, 0.0, 0.0], [0.0, 5.524, 0.0], [-0.094648, 0.0, 8.05768]], "positions": [[1.175088, 1.659391, 7.706714], [3.844735, 1.246842, 0.360052], [1.584616, 4.277158, 7.697628], [4.254263, 3.864609, 0.350965], [0.417791, 0.090531, 2.131065], [2.296885, 2.852531, 1.897775], [1.035411, 1.515158, 4.388892], [3.984413, 1.102609, 3.677874], [1.444939, 4.421391, 4.379805], [4.393941, 4.008842, 3.668788], [5.011561, -0.090531, 5.926615], [3.132467, 2.671469, 6.159905], [0.0, 0.0, 0.0], [2.762, 2.762, -0.0], [-0.047324, 0.0, 4.02884], [2.714676, 2.762, 4.02884], [2.788838, -0.168551, 2.00456], [-0.074162, 2.593449, 2.02428], [2.640513, 0.168551, 6.05312], [-0.020486, 2.930551, 6.0334]]}}], "superlattice": {"thicknesses_A": {"KTaO₃": 22.1, "LaAl₀.₅In₀.₅O₃": 26.2}, "atoms_held": [1, 3, 6, 8, 11, 14, 17, 20, 23, 26, 29, 31, 34, 36, 39, 42, 45, 48, 51, 53, 56, 59, 63, 66, 70, 73, 76, 79, 82, 85, 89, 92, 95, 98, 102, 105, 108, 111, 115, 118], "structure_before_relaxing_A": {"symbols": ["O", "O", "O", "O", "O", "O", "O", "O", "O", "O", "O", "O", "O", "O", "O", "O", "O", "O", "O", "O", "O", "O", "O", "O", "O", "O", "O", "O", "O", "O", "O", "O", "O", "Ta", "Ta", "Ta", "Ta", "Ta", "Ta", "Ta", "Ta", "Ta", "Ta", "Ta", "K", "K", "K", "K", "K", "K", "K", "K", "K", "K", "K", "O", "O", "O", "O", "O", "O", "O", "O", "O", "O", "O", "O", "O", "O", "O", "O", "O", "O", "O", "O", "O", "O", "O", "O", "O", "O", "O", "O", "O", "O", "O", "O", "O", "O", "O", "O", "O", "O", "O", "In", "In", "In", "Al", "Al", "Al", "Al", "Al", "Al", "Al", "In", "In", "In", "La", "La", "La", "La", "La", "La", "La", "La", "La", "La", "La", "La", "La"], "cell": [[5.524, 0.0, 0.0], [0.0, 5.524, 0.0], [-0.307606, 0.0, 48.306964]], "positions": [[1.071226, 1.383162, 48.306069], [1.378832, 1.383162, 8.042561], [1.378832, 1.383162, 16.086017], [4.140832, 1.378838, 8.044352], [4.140832, 1.378838, 16.087808], [1.075562, 4.145162, 48.306069], [1.383168, 4.145162, 8.042561], [1.383168, 4.145162, 16.086017], [4.145168, 4.140838, 8.044352], [4.145168, 4.140838, 16.087808], [0.00083, 0.000186, 2.010864], [0.00083, 0.000186, 10.05432], [0.00083, 0.000186, 18.097776], [2.76117, 2.762186, 2.010864], [2.76117, 2.762186, 10.05432], [2.76117, 2.762186, 18.097776], [1.378832, 1.383162, 4.022624], [1.378832, 1.383162, 12.06608], [1.378832, 1.383162, 20.109536], [4.140832, 1.378838, 4.020832], [4.140832, 1.378838, 12.064288], [4.140832, 1.378838, 20.107744], [1.383168, 4.145162, 4.022624], [1.383168, 4.145162, 12.06608], [1.383168, 4.145162, 20.109536], [4.145168, 4.140838, 4.020832], [4.145168, 4.140838, 12.064288], [4.145168, 4.140838, 20.107744], [-0.00083, 5.523814, 6.032592], [-0.00083, 5.523814, 14.076048], [2.76283, 2.761814, 6.032592], [2.76283, 2.761814, 14.076048], [2.76283, 2.761814, 22.119504], [0.0, 0.0, -0.0], [0.0, 0.0, 8.043456], [0.0, 0.0, 16.086912], [2.762, 2.762, 8.043456], [2.762, 2.762, 16.086912], [0.0, 0.0, 4.021728], [0.0, 0.0, 12.065184], [0.0, 0.0, 20.10864], [2.762, 2.762, 4.021728], [2.762, 2.762, 12.065184], [2.762, 2.762, 20.10864], [2.761977, 5.523997, 2.010864], [2.761977, 5.523997, 10.05432], [2.761977, 5.523997, 18.097776], [2.3e-05, 2.761997, 2.010864], [2.3e-05, 2.761997, 10.05432], [2.3e-05, 2.761997, 18.097776], [2.762023, 3e-06, 6.032592], [2.762023, 3e-06, 14.076048], [-2.3e-05, 2.762003, 6.032592], [-2.3e-05, 2.762003, 14.076048], [-2.3e-05, 2.762003, 22.119504], [1.246074, 1.659391, 23.782958], [1.151426, 1.659391, 31.840638], [1.056778, 1.659391, 39.898318], [3.821073, 1.246842, 24.493976], [3.726425, 1.246842, 32.551656], [3.631777, 1.246842, 40.609336], [3.844735, 1.246842, 0.360052], [1.655602, 4.277158, 23.773872], [1.560954, 4.277158, 31.831552], [1.466306, 4.277158, 39.889232], [4.230601, 3.864609, 24.484889], [4.135953, 3.864609, 32.542569], [4.041305, 3.864609, 40.600249], [4.254263, 3.864609, 0.350965], [0.394129, 0.090531, 26.264989], [0.299481, 0.090531, 34.322669], [0.204833, 0.090531, 42.380349], [2.273223, 2.852531, 26.031699], [2.178575, 2.852531, 34.089379], [2.083927, 2.852531, 42.147059], [1.011749, 1.515158, 28.522816], [0.917101, 1.515158, 36.580496], [0.822453, 1.515158, 44.638176], [3.960751, 1.102609, 27.811798], [3.866103, 1.102609, 35.869478], [3.771455, 1.102609, 43.927158], [1.421277, 4.421391, 28.513729], [1.326629, 4.421391, 36.571409], [1.231981, 4.421391, 44.629089], [4.370279, 4.008842, 27.802712], [4.275631, 4.008842, 35.860392], [4.180983, 4.008842, 43.918072], [5.082547, 5.433469, 22.002859], [4.987899, 5.433469, 30.060539], [4.893251, 5.433469, 38.118219], [4.798603, 5.433469, 46.175899], [3.108805, 2.671469, 30.293829], [3.014157, 2.671469, 38.351509], [2.919509, 2.671469, 46.409189], [-0.023662, 0.0, 24.133924], [-0.11831, 0.0, 32.191604], [-0.212958, 0.0, 40.249284], [2.738338, 2.762, 24.133924], [2.64369, 2.762, 32.191604], [2.549042, 2.762, 40.249284], [2.762, 2.762, 0.0], [-0.070986, 0.0, 28.162764], [-0.165634, 0.0, 36.220444], [-0.260282, 0.0, 44.278124], [2.691014, 2.762, 28.162764], [2.596366, 2.762, 36.220444], [2.501718, 2.762, 44.278124], [2.765176, 5.355449, 26.138484], [2.670528, 5.355449, 34.196164], [2.57588, 5.355449, 42.253844], [-0.097824, 2.593449, 26.158204], [-0.192472, 2.593449, 34.215884], [5.23688, 2.593449, 42.273564], [2.711499, 0.168551, 22.129364], [2.616851, 0.168551, 30.187044], [2.522203, 0.168551, 38.244724], [2.427555, 0.168551, 46.302404], [-0.044148, 2.930551, 30.167324], [-0.138796, 2.930551, 38.225004], [-0.233444, 2.930551, 46.282684]]}, "structure_after_relaxing_A": {"symbols": ["O", "O", "O", "O", "O", "O", "O", "O", "O", "O", "O", "O", "O", "O", "O", "O", "O", "O", "O", "O", "O", "O", "O", "O", "O", "O", "O", "O", "O", "O", "O", "O", "O", "Ta", "Ta", "Ta", "Ta", "Ta", "Ta", "Ta", "Ta", "Ta", "Ta", "Ta", "K", "K", "K", "K", "K", "K", "K", "K", "K", "K", "K", "O", "O", "O", "O", "O", "O", "O", "O", "O", "O", "O", "O", "O", "O", "O", "O", "O", "O", "O", "O", "O", "O", "O", "O", "O", "O", "O", "O", "O", "O", "O", "O", "O", "O", "O", "O", "O", "O", "O", "In", "In", "In", "Al", "Al", "Al", "Al", "Al", "Al", "Al", "In", "In", "In", "La", "La", "La", "La", "La", "La", "La", "La", "La", "La", "La", "La", "La"], "cell": [[5.524, 0.0, 0.0], [0.0, 5.524, 0.0], [-0.307606, 0.0, 48.306964]], "positions": [[1.125708, 1.394868, 48.052223], [1.378832, 1.383162, 8.042561], [1.381757, 1.371796, 16.06441], [4.140832, 1.378838, 8.044352], [4.145305, 1.385147, 16.10784], [1.104002, 4.133901, 48.052453], [1.383168, 4.145162, 8.042561], [1.366908, 4.136709, 16.063315], [4.145168, 4.140838, 8.044352], [4.134381, 4.148926, 16.100486], [0.092477, 0.007027, 1.980016], [0.00083, 0.000186, 10.05432], [0.052491, -0.001217, 18.09221], [2.716307, 2.770019, 1.967871], [2.76117, 2.762186, 10.05432], [2.687441, 2.77497, 18.092306], [1.385605, 1.384686, 4.017408], [1.378832, 1.383162, 12.06608], [1.293851, 1.467438, 20.224318], [4.158601, 1.383036, 3.968456], [4.140832, 1.378838, 12.064288], [3.991129, 1.243478, 20.024432], [1.387031, 4.154722, 4.017891], [1.383168, 4.145162, 12.06608], [1.536531, 4.314603, 20.286517], [4.157613, 4.156289, 3.968684], [4.145168, 4.140838, 12.064288], [4.270085, 4.015657, 20.001513], [-0.006395, 5.527749, 6.023735], [-0.00083, 5.523814, 14.076048], [2.776882, 2.765309, 6.033153], [2.76283, 2.761814, 14.076048], [2.943057, 2.71214, 22.071483], [-0.017864, 0.021761, 0.076207], [0.0, 0.0, 8.043456], [-0.001056, -0.001893, 16.060313], [2.762, 2.762, 8.043456], [2.752452, 2.761714, 16.097706], [0.013878, 0.006859, 4.069923], [-0.0, 0.0, 12.065184], [-0.027927, 0.019885, 20.077433], [2.766913, 2.768947, 3.907121], [2.762, 2.762, 12.065184], [2.777099, 2.794006, 20.150086], [2.779169, 5.536863, 1.971628], [2.761977, 5.523997, 10.05432], [2.752958, 5.522113, 18.061054], [0.010217, 2.777588, 1.973373], [2.3e-05, 2.761997, 10.05432], [-0.007105, 2.749756, 18.064252], [2.767897, 0.003242, 6.02033], [2.762023, 3e-06, 14.076048], [0.003883, 2.765675, 6.020215], [-2.3e-05, 2.762003, 14.076048], [0.022131, 2.811702, 22.242903], [1.422721, 1.486886, 23.938354], [1.151426, 1.659391, 31.840638], [1.046534, 1.663964, 39.917175], [3.914624, 1.281722, 24.416046], [3.726425, 1.246842, 32.551656], [3.618446, 1.239139, 40.635082], [4.183188, 1.4361, -0.001956], [1.698247, 4.254769, 23.908023], [1.560954, 4.277158, 31.831552], [1.469393, 4.282417, 39.908587], [4.176351, 3.90855, 24.501864], [4.135953, 3.864609, 32.542569], [4.039631, 3.856313, 40.627559], [4.126976, 4.168317, -0.001913], [0.38029, 0.076296, 26.299356], [0.299481, 0.090531, 34.322669], [0.161179, 0.077288, 42.401869], [2.309854, 2.817686, 26.083305], [2.178575, 2.852531, 34.089379], [2.089282, 2.848053, 42.173551], [1.01831, 1.520505, 28.528358], [0.917101, 1.515158, 36.580496], [0.751287, 1.557944, 44.610163], [3.967332, 1.09689, 27.828842], [3.866103, 1.102609, 35.869478], [3.713426, 1.026173, 44.047771], [1.442834, 4.431447, 28.523714], [1.326629, 4.421391, 36.571409], [1.289216, 4.475733, 44.607686], [4.398263, 3.990507, 27.82066], [4.275631, 4.008842, 35.860392], [4.225995, 3.95163, 44.052395], [5.227637, 5.523939, 22.019684], [4.994735, 5.432272, 30.067287], [4.893251, 5.433469, 38.118219], [4.961695, 5.47648, 46.278286], [3.114934, 2.671007, 30.308121], [3.014157, 2.671469, 38.351509], [2.765906, 2.733812, 46.40989], [0.014935, -0.053689, 24.170349], [-0.11831, 0.0, 32.191604], [-0.222768, -0.002378, 40.258542], [2.726741, 2.747956, 24.215628], [2.64369, 2.762, 32.191604], [2.547528, 2.759293, 40.260503], [2.806583, 2.785139, 0.032642], [-0.063936, -0.002662, 28.173385], [-0.165634, 0.0, 36.220444], [-0.240599, -0.014336, 44.317639], [2.708967, 2.767158, 28.187279], [2.596366, 2.762, 36.220444], [2.473541, 2.739773, 44.303319], [2.761505, 5.385776, 26.143801], [2.670528, 5.355449, 34.196164], [2.55896, 5.344201, 42.288803], [-0.078517, 2.590719, 26.153474], [-0.192472, 2.593449, 34.215884], [5.228968, 2.584612, 42.314042], [2.737225, 0.133085, 22.345198], [2.622673, 0.172168, 30.190906], [2.522203, 0.168551, 38.244724], [2.475165, 0.064802, 46.355433], [-0.036786, 2.932618, 30.162637], [-0.138796, 2.930551, 38.225004], [-0.292894, 2.836, 46.350345]]}}, "run_times": ["r²SCAN relaxation of a strained layer in the DFT code, 4 runs (20 atoms): 23 to 47 s each on 16 vCPUs (AMD EPYC, Intel Xeon).", "r²SCAN bands and permittivity of a strained layer in the DFT code, 2 runs (20 atoms): 56 to 101 s each on 16 vCPUs (AMD EPYC, Intel Xeon).", "r²SCAN, HSE06, dielectric-dependent hybrid and spin–orbit levels of a strained layer in the DFT code, 2 runs (20 atoms): 103 to 190 s each on 16 vCPUs (AMD EPYC, Intel Xeon).", "r²SCAN relaxation of the superlattice (120 atoms): 469 s on 16 vCPUs (Intel Xeon)."]}